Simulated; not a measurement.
{"formula": "RuP4", "space_group": "P-1", "property": "relaxed structure and ground state", "method": {"name": "OFR2", "program": "VASP 6.6.1", "in_general": "The crystal is relaxed with density functional theory in VASP, a plane-wave PAW code, using OFR2, a meta-GGA functional that takes the density's Laplacian in place of the orbitals' kinetic energy, with spin. DFT starts from a learned potential's guess (PET-MAD or PET-OMat) where that lies near the starting structure, and from the starting structure too where the guess goes far. A few collinear magnetic orders are tried wherever a moment survives, and the relaxation keeps the starting symmetry unless such an order lowers it. All this is at 0 K, for perfectly ordered crystals, without zero-point energy, spin–orbit coupling, a Hubbard U or long-range dispersion forces. VASP gives the energies, forces and stresses, and our own optimiser moves the atoms and the cell, with the stress corrected for the finite cutoff. In our tests 14 of 17 magnets with up to four atoms gave a result, for 4 to 38 core-hours each, and most larger ones hadn't after three hours on 16 CPUs. Its stress missed its energy's slope by enough to move the volumes of elemental H, Mn and Fe by 4 to 5%, and its forces on Zr were noisy by up to 0.08 eV/Å. Two elements that it doesn't take here converged in it to energies that seem too low by over 0.1 eV per atom, and a compound could do the same.", "caveats": ["In our tests this functional took one or more elements, which it isn't run on, to energies that seem too low by over 0.1 eV per atom. A compound could do the same."]}, "values": {"volume_Å3_per_atom": 15.54, "density_g_per_cm3": 4.81, "formation_energy_eV_per_atom": -0.488, "band_gap_eV": 1.15, "least_direct_gap_eV": 1.33, "magnetic_order": "none"}, "structure": {"cell": {"a": 4.726, "b": 7.153, "c": 7.538, "alpha": 111.06, "beta": 90.4, "gamma": 100.51}, "sites": [["Ru", "1a", 0, 0, 0], ["Ru", "2i", 0.0588, 0.6264, 0.3287], ["P", "2i", 0.1768, 0.162, 0.7851], ["P", "2i", 0.2041, 0.7039, 0.8757], ["P", "2i", 0.2723, 0.4267, 0.4511], ["P", "2i", 0.3396, 0.9136, 0.5619], ["P", "2i", 0.3913, 0.168, 0.2306], ["P", "2i", 0.4007, 0.6316, 0.1002]], "relaxed_in": "OFR2", "starting_structure": "a measured one from the Crystallography Open Database", "before_relaxation": {"space_group": "P-1", "cell": {"a": 4.713, "b": 7.145, "c": 7.519, "alpha": 111.08, "beta": 90.35, "gamma": 100.48}, "sites": [["Ru", "1a", 0, 0, 0], ["Ru", "2i", 0.0583, 0.6206, 0.3286], ["P", "2i", 0.178, 0.1622, 0.7852], ["P", "2i", 0.2048, 0.7039, 0.8751], ["P", "2i", 0.2729, 0.4271, 0.4511], ["P", "2i", 0.3405, 0.9144, 0.563], ["P", "2i", 0.3914, 0.1679, 0.2315], ["P", "2i", 0.4021, 0.6317, 0.099]]}}, "measured": ["Measured at an unlisted temperature: a = 4.713 Å, b = 7.145 Å, c = 7.519 Å, α = 111.08°, β = 90.35° and γ = 100.48° (Braun and Jeitschko, Zeitschrift für anorganische und allgemeine Chemie 445, 157, 1978; COD 1534314). The relaxed volume is 0.6% larger. In the measured cell, the relaxed fractional coordinates put every atom within 0.05 Å of its measured place."], "notes_on_the_results": {"notes": ["Relaxed RuP₄: space group P-1, 15 atoms in the primitive cell, 15.54 Å³ per atom, 4.81 g/cm³", "Neighbours: Ru1 and Ru2 have 6 P at 2.32 to 2.41 Å [RuP₆ octahedron, angles 78 to 99°]. P1, P2 and P3 have 2 P at 2.16 to 2.25 Å and 2 Ru at 2.32 to 2.41 Å. P4, P5 and P6 have 3 P at 2.16 to 2.31 Å and 1 Ru at 2.33 to 2.38 Å. The shortest Ru–Ru distance is 3.64 Å.", "Formation energy: −0.488 eV per atom, from hcp Ru (space group P6_3/mmc) and black P (space group Cmce; measured enthalpies usually start from red P or else from white P, which lies higher).", "Magnetism: no moments survive from a start with parallel spins.", "Band gap (OFR2): 1.15 eV, indirect, from a point near k = (−0.25, 0.38, 0.26) to a point near k = (−0.19, 0.06, 0.38). At their nearest, the two edges' k-points lie 0.28 Å⁻¹ apart. The least direct gap is 1.33 eV, at a point near k = (−0.22, 0.3, 0.24). Here k is in the reciprocal axes of the conventional cell."]}, "run_times": {"this_calculation": ["VASP, OFR2 single point (15 atoms, 24 k-points, spin-polarised, light settings): 3.0 min on 4 vCPUs (AMD EPYC).", "VASP, OFR2 single point (15 atoms, 96 k-points): 2.8 min on 16 vCPUs (AMD EPYC).", "The learned potential PET-OMat, finite-difference Hessian to precondition DFT's relaxation, 2 runs (15 atoms): 10 to 12 s each on 4 vCPUs (AMD EPYC).", "VASP, OFR2 relaxation, 2 runs (15 atoms): 2.4 min (24 k-points, 4 steps) and 5.1 min (96 k-points, 3 steps) on 16 vCPUs.", "VASP, OFR2 single point with band energies (15 atoms, 45 k-points, bands at 300 k-points): 8.1 min on 16 vCPUs (AMD EPYC).", "Together these used 5.1 vCPU-hours."]}}